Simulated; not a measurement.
{"formula": "Cu2ZnIn2S5", "space_group": "Cm", "property": "point defect", "of": {"defect": "Sn on In's site", "site": ["In", "2a", 0.5965, 0, 0.6031]}, "method": {"name": "r²SCAN supercell at one k-point, searched from several starting structures in PBEsol, corrected for its size, and set against HSE06's band edges", "program": "VASP 6.6.1, with our DFT code for the band edges and the permittivity, and pydefect 0.10.1 for the correction"}, "notes": ["Only the nearest neighbours are listed, so longer bonds may be left out.", "The remaining notes are on the crystal's structure and ground state.", "r²SCAN puts Cu's and Ag's filled d levels too high, so such a compound's gap is typically 0.6 to 1.1 eV too narrow, and can close."], "caution": "Some of these results are doubtful; see the notes after them.", "structure": {"cell": {"a": 20.263, "b": 3.91, "c": 5.477, "beta": 105.68}, "sites": [["Cu", "2a", 0, 0, 0], ["Cu", "2a", 0.1998, 0, 0.2017], ["Zn", "2a", 0.4062, 0, 0.4154], ["In", "2a", 0.5965, 0, 0.6031], ["In", "2a", 0.8025, 0, 0.8183], ["S", "2a", 0.1005, 0, 0.3269], ["S", "2a", 0.3004, 0, 0.5311], ["S", "2a", 0.4963, 0, 0.7749], ["S", "2a", 0.7001, 0, 0.98], ["S", "2a", 0.9073, 0, 0.1755]], "relaxed_in": "r²SCAN", "starting_structure": "a calculated one from the Materials Project"}, "values": {"host_band_gap_eV": 1.16, "stable_charges": [1, 0], "transition_levels": [{"charges": "+1/0", "above_valence_band_eV": 1.08, "below_conduction_band_eV": 0.07}], "formation_energy_with_fermi_level_at_valence_band_top_eV": {"+1": -0.25, "0": 0.83, "-1": 2.2}, "formation_energy_with_fermi_level_in_mid_gap_eV": 0.33, "growth_for_these_energies": {"favours_the_defect": "most", "chemical_potentials_from_elements_at_0_K_eV": {"Sn": -0.14, "In": -0.89}, "in_equilibrium_with": ["the phases into which the crystal would decompose, in its place", "solid CuInS₂ from the Materials Project", "solid SnS from the Materials Project", "solid Cu₃SnS₄ from Alexandria"]}, "unpaired_electrons": {"+1": 0, "0": 1}}, "ground_state": {"method": "r²SCAN", "program": "our DFT code", "energy_above_hull_meV_per_atom": 12, "magnetic_order": "none"}, "notes_on_the_results": {"notes": ["Charges from +1 to −1 were calculated, in a supercell of 50 atoms whose images lie 9.5 Å apart. There, at one mean-value k-point, away from Γ, VASP relaxed twelve defect structures with PBEsol, and then, with r²SCAN, the best at each charge that the defect held. A relaxation stops, often at its first step in the second functional, once it is predicted to gain under 4 meV more in the first or 8 meV in the second, and that gain is counted. One that runs out of steps may have up to 50 meV left. The size correction (after Kumagai and Oba) uses a static permittivity of 10.5 to 10.9 by axis, from our DFT code's perturbation theory with r²SCAN. That functional gives this crystal a direct gap of only 0.32 eV, so the permittivity is a rough one, from a coarse k-mesh that avoids the points of high symmetry. Of two sites it is on the one that is lowest at a charge of +1, by 0.27 eV in PBEsol. Its other charges were started only there, and on another site its levels may differ.", "Aligned by the mean electrostatic potential, HSE06's valence-band top lies 0.69 eV below r²SCAN's, and its conduction-band bottom 0.13 eV above r²SCAN's, whose gap is 0.33 eV with the supercell's settings. Unless it is said below, a deep level stays put while those edges move, so its depth changes by that edge's shift.", "No negative state was found to be stable in the gap (though the crossing (0/−1) lies only 0.21 eV inside the conduction band).", "At a charge of +1, it has 4 S at 2.43 to 2.48 Å, where In had 4 S at 2.46 to 2.51 Å. At a charge of 0, with one unpaired electron and 76% of the atoms' spin on one Sn and four S, it has 4 S at 2.58 to 2.65 Å, where In had 4 S at 2.46 to 2.51 Å.", "These energies put the crystal 12 meV per atom above its competing phases of other formulas, which is within the functional's error, so it is taken as level with them, which narrows the chemical potentials' range or fixes them.", "These further numbers aren't settled. At a charge of 0 the search for a trapped electron found one that is bound by 0.22 eV, but only 21% of it lies on its leading atom. The distortion that traps the electron costs 0.37 eV, so that its light would peak at 0.57 eV.", "With the Fermi level less than 0.25 eV above the valence-band top its energy is below zero, so it would form until it had pushed the Fermi level back."], "on_the_method": {"known_error": "Twenty donors' levels were 0.15 eV from measured ones on average, but the seven deeper than 0.1 eV were 0.4 off and the worst 1.4; formation energies were 0.5 eV off for Schottky and Frenkel pairs, nearly all in halides, and a like calculation of neutral oxygen vacancies was 0.8 eV off."}}, "run_times": {"this_property": ["Our DFT code, r²SCAN single point (10 atoms, 48 k-points): 11 s on 4 vCPUs (Intel Xeon 6975P-C).", "Our DFT code, HSE06 single point (10 atoms, 100 k-points): 2.9 min on 16 vCPUs (AMD EPYC).", "Our DFT code, r²SCAN single point with band energies (10 atoms, 100 k-points, bands at 4 k-points): 15 s on 4 vCPUs (AMD EPYC).", "Our DFT code, r²SCAN DFPT permittivity and Born charges with their ground state (10 atoms, 48 k-points): 2.2 min on 16 vCPUs (AMD EPYC).", "Our DFT code, r²SCAN DFPT Γ-point phonons with their ground state (10 atoms, 48 k-points): 14 min on 16 vCPUs (AMD EPYC).", "pydefect, finite-size charge corrections, 17 runs: 2 to 3 s each on 4 vCPUs, summing to 39 s.", "Its runs, timed or not, include those on the perfect crystal, and any on an element, but not those behind its hull of competing phases."]}}